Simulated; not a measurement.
{"formula": "Tl3ErSb2S6", "space_group": "C2/m", "property": "relaxed structure and formation energy", "method": {"name": "r²SCAN+rVV10", "program": "our DFT code"}, "notes": ["A learned potential took the relaxation's first steps, and DFT finished it. No distortion of lower symmetry was looked for, except any that an order of spins or orbitals brings, so the crystal may be unstable against one.", "The values with spin–orbit coupling rest on a further run, with no atom moved. All the others leave it out. In our tests on six compounds, our DFT code and VASP differed by 0.01 eV per atom on average in the coupling's effect on the formation energy.", "The hull is built from a list of measured and predicted phases of these elements, in the same method. Most of those were relaxed by a learned potential and then loosely by DFT, which in a few left the potential's cell as it was.", "A label such as Tl1 counts that element's sites, in the structure's order.", "Our list of phases has no other structure of this formula, so none was compared.", "Er is calculated as trivalent, with its 4f electrons held in the core, so their moment and levels are left out. Its PAW file is pslibrary's, regenerated with an added f projector that was set by agreement with VASP.", "Holding 4f in the core leaves false steps in formation energy from one lanthanide to the next. The energy above the hull mostly cancels these steps. A frozen 4f shell overstates the lanthanides' contraction. In our r²SCAN tests against measured cells, insulators' volumes were typically 2% too large with Pr or Nd and 1 to 2% too small with Dy to Tm, against 0.5% too large with Y, La or Lu.", "Without spin–orbit coupling, a narrow gap in r²SCAN+rVV10 of a compound of Sb, Te, Hg or Tl can be too wide as well as too narrow.", "With spin–orbit coupling a gap in r²SCAN+rVV10 is usually too narrow, so it needn't be nearer the real one than the gap without.", "Its values with spin–orbit coupling are our DFT code's without it, plus the changes that VASP finds in r²SCAN, since our DFT code can't add it with our PAW files that hold 4f electrons in the core."], "values": {"formation_energy_eV_per_atom": -0.834, "energy_above_hull_meV_per_atom": 26, "band_gap_eV": 1.03, "gap_is_direct": false, "least_direct_gap_eV": 1.06, "density_g_per_cm3": 6.63, "volume_Å3_per_atom": 25.4, "magnetic_order_without_4f_moments": "none", "formation_energy_with_spin_orbit_eV_per_atom": -0.799, "band_gap_with_spin_orbit_eV": 0.9, "least_direct_gap_with_spin_orbit_eV": 0.93, "dimensions_of_bonding": 3, "is_polar": false, "nearest_neighbours_Å": {"Er–S": 2.72, "Sb–S": 2.75, "Tl–S": 3.17}, "neighbours": {"Tl1": "6 S (4 at 3.17 and 2 at 3.20 Å) [TlS₆ octahedron, angles 77 to 103°]", "Tl2": "6 S (4 at 3.17 and 2 at 3.21 Å) [TlS₆ octahedron, angles 77 to 103°]", "Er": "6 S at 2.72 Å [ErS₆ octahedron]", "Sb": "6 S (2 at 2.75 and 4 at 2.76 Å) [SbS₆ octahedron, angles 86 to 94°]", "S1": "1 Er at 2.72 Å, 2 Sb at 2.75 Å and 3 Tl (2 at 3.17 and 1 at 3.20 Å)", "S2": "1 Er at 2.72 Å, 2 Sb at 2.76 Å and 3 Tl (2 at 3.17 and 1 at 3.21 Å)"}, "shortest_distances_of_other_pairs_Å": {"Tl–Tl": 3.98, "Sb–Sb": 3.99, "Er–Sb": 3.99}, "lowest_mixture_of_other_formulas": [{"formula": "TlSbS2", "space_group": "P-1", "share_of_atoms": 0.667, "formation_energy_eV_per_atom": -0.419}, {"formula": "TlErS2", "space_group": "R-3m", "share_of_atoms": 0.333, "formation_energy_eV_per_atom": -1.74, "structure_is_from": "the Materials Project"}], "energy_above_that_mixture_meV_per_atom": 26}, "structure": {"cell": {"a": 6.91, "b": 11.972, "c": 7.72, "beta": 107.34}, "sites": [["Tl", "2a", 0, 0, 0], ["Tl", "4g", 0, 0.3338, 0], ["Er", "2d", 0, 0.5, 0.5], ["Sb", "4h", 0, 0.1665, 0.5], ["S", "4i", 0.2377, 0, 0.7016], ["S", "8j", 0.2318, 0.3353, 0.7022]], "relaxed_in": "r²SCAN+rVV10", "before_relaxation": {"source": "a calculated one from the Alexandria database", "space_group": "C2/m", "cell": {"a": 7.001, "b": 12.13, "c": 7.792, "beta": 107.43}, "sites": [["Tl", "2a", 0, 0, 0], ["Tl", "4g", 0, 0.3333, 0], ["Er", "2d", 0, 0.5, 0.5], ["Sb", "4h", 0, 0.1665, 0.5], ["S", "4i", 0.2372, 0, 0.6995], ["S", "8j", 0.2313, 0.3355, 0.7001]]}}, "notes_on_the_results": {"notes": ["Through its 6 S, each Tl shares edges with 6 Tl, 2 Er and 4 Sb, and corners with 2 Er and 4 Sb. Through its 6 S, Er shares edges with 6 Tl and 6 Sb, and corners with 6 Tl. Through its 6 S, Sb shares edges with 6 Tl, 3 Er and 3 Sb, and corners with 6 Tl.", "The formation energy is relative to hcp Tl, hcp Er (taken without spin, though weak 5d moments would lower that metal by about 20 meV per atom in r²SCAN with 4f frozen), rhombohedral Sb and orthorhombic S₈.", "No moments survive from a start with parallel spins.", "The band gap is indirect, from a point near k = (0, 0.67, 0) to the zone-boundary point k = (0, 1, 0). At their nearest, the two edges' k-points lie 0.17 Å⁻¹ apart. The least direct gap lies at the zone-boundary point k = (0, 1, 0). Here k is in the reciprocal axes of the conventional cell.", "In VASP's r²SCAN, the gap with spin–orbit coupling is 0.94 eV, against 1.07 eV without it. Its band edges weren't searched for again with spin–orbit coupling, so its gap with that may be too wide."], "on_the_method": {"known_error": "On compounds with a large volume per atom in our tests, it missed measured formation enthalpies by 0.06 eV per atom and volumes by 1.7% on average. Its competing phases and elements may have used any of our builds. Put on one zero, their energies agreed within 0.13 meV per atom in nine of ten, but about one magnetic run in fifty ended in another state."}}, "run_times": {"relaxation_and_ground_state": ["The learned potential PET-OMat, first guess at the structure, which DFT may not use (12 atoms): 9 s on 4 vCPUs (AMD EPYC).", "Our DFT code, r²SCAN+rVV10 single point (12 atoms, 40 k-points, spin-polarised): 18 s on 4 vCPUs (Intel Xeon).", "Our DFT code, r²SCAN+rVV10 relaxation, 2 runs (12 atoms): 13 s (40 k-points, 6 steps) and 30 s (160 k-points, 4 steps) on 16 vCPUs (Intel Xeon).", "Our DFT code, r²SCAN+rVV10 single point with band energies, 2 runs (12 atoms, 40 k-points): 10 s (bands at 55 k-points) and 19 s (bands at 77 k-points) on 16 vCPUs (Intel Xeon).", "Our DFT code, r²SCAN+rVV10 single point with band energies (12 atoms, 40 k-points, bands at 17 k-points): 14 s on 4 vCPUs (Intel Xeon)."]}}